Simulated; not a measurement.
{"formula": "Ca2IrPtAl4", "space_group": "Amm2", "property": "relaxed structure and formation energy", "method": {"name": "r²SCAN", "program": "dft", "known_error": "On alloys and other crystals with few anions or none in our tests, it missed measured formation enthalpies by 0.05 eV per atom and volumes by 1.5% on average. Its competing phases and elements may have used any of our builds. Put on one zero, their energies agreed within 0.13 meV per atom in nine of ten, but about one magnetic run in fifty ended in another state."}, "notes": ["A learned potential took the relaxation's first steps, and DFT finished it. No distortion of lower symmetry was looked for, except any that an order of spins or orbitals brings, so the crystal may be unstable against one.", "The values with spin–orbit coupling rest on a further run, with no atom moved. All the others leave it out.", "The hull is built from a list of measured and predicted phases of these elements, in the same method. Most of those were relaxed by a learned potential and then loosely by DFT, which in a few left the potential's cell as it was.", "In our tests the cohesive energies of 22 transition metals missed by 0.4 eV per atom on average, and a compound carries its elements' errors in proportion.", "The states at the Fermi level are averaged over about 0.1 eV.", "A label such as Ca1 counts that element's sites, in the structure's order.", "The formation energy is relative to fcc Ca, fcc Ir, fcc Pt and fcc Al.", "Our list of phases has no other structure of this formula, so none was compared."], "structure": {"cell": {"a": 7.239, "b": 4.18, "c": 10.608}, "sites": [["Ca", "2a", 0, 0, 0], ["Ca", "2b", 0.5, 0, 0.1126], ["Ir", "2a", 0, 0, 0.2727], ["Pt", "2b", 0.5, 0, 0.8385], ["Al", "4c", 0.1884, 0, 0.7256], ["Al", "4c", 0.3055, 0, 0.3855]], "relaxed_in": "r²SCAN", "before_relaxation": {"source": "a calculated one from the Open Quantum Materials Database", "space_group": "Amm2", "cell": {"a": 7.284, "b": 4.19, "c": 10.548}, "sites": [["Ca", "2a", 0, 0, 0], ["Ca", "2b", 0.5, 0, 0.1167], ["Ir", "2a", 0, 0, 0.275], ["Pt", "2b", 0.5, 0, 0.8404], ["Al", "4c", 0.1898, 0, 0.7227], ["Al", "4c", 0.3043, 0, 0.3928]]}}, "values": {"formation_energy_eV_per_atom": -0.852, "energy_above_hull_meV_per_atom": 19, "cohesive_energy_eV_per_atom": 4.77, "band_gap_eV": 0.0, "states_at_fermi_level_per_eV_per_atom": 0.44, "unenhanced_sommerfeld_coefficient_mJ_per_K2_per_mol_of_atoms": 1.03, "density_g_per_cm3": 5.95, "volume_Å3_per_atom": 20.06, "magnetic_order": "none", "formation_energy_with_spin_orbit_eV_per_atom": -0.844, "band_gap_with_spin_orbit_eV": 0.0, "states_at_fermi_level_with_spin_orbit_per_eV_per_atom": 0.43, "dimensions_of_bonding": 3, "is_polar": true, "nearest_neighbours_Å": {"Ir–Al": 2.51, "Pt–Al": 2.55, "Ca–Ir": 2.89, "Ca–Pt": 2.91}, "neighbours": {"Ca1": "3 Ir (1 at 2.89 and 2 at 3.19 Å) and 10 Al (2 at 3.21, 4 at 3.28 and 4 at 3.46 Å)", "Ca2": "3 Pt (1 at 2.91 and 2 at 3.18 Å) and 10 Al (2 at 3.22, 4 at 3.30 and 4 at 3.49 Å)", "Ir": "6 Al (2 at 2.51 and 4 at 2.55 Å) and 3 Ca (1 at 2.89 and 2 at 3.19 Å)", "Pt": "6 Al (2 at 2.55 and 4 at 2.57 Å) and 3 Ca (1 at 2.91 and 2 at 3.18 Å)", "Al1": "2 Ir at 2.55 Å, 1 Pt at 2.55 Å, 3 Al (1 at 2.73 and 2 at 2.82 Å) and 5 Ca (1 at 3.21, 2 at 3.30 and 2 at 3.46 Å)", "Al2": "1 Ir at 2.51 Å, 2 Pt at 2.57 Å, 3 Al at 2.82 Å and 5 Ca (1 at 3.22, 2 at 3.28 and 2 at 3.49 Å)"}, "shortest_distances_of_other_pairs_Å": {"Ca–Ca": 3.81}, "lowest_mixture_of_other_formulas": [{"formula": "Ca6Ir7Al16", "space_group": "Fm-3m", "share_of_atoms": 0.518, "formation_energy_eV_per_atom": -0.821, "structure_is_by_analogy": true}, {"formula": "CaPtAl2", "space_group": "Cmcm", "share_of_atoms": 0.214, "formation_energy_eV_per_atom": -0.933, "structure_is_by_analogy": true}, {"formula": "CaPtAl", "space_group": "Pnma", "share_of_atoms": 0.161, "formation_energy_eV_per_atom": -1.034, "structure_is_from": "the Materials Project"}, {"formula": "Ca2PtAl3", "space_group": "P6_3/mmc", "share_of_atoms": 0.107, "formation_energy_eV_per_atom": -0.747, "structure_is_from": "Alexandria"}], "energy_above_that_mixture_meV_per_atom": 19}, "notes_on_the_results": {"notes": ["No moments survive from a start with parallel spins."]}, "run_times": {"relaxation_and_ground_state": ["The learned potential PET-MAD, first guess at the structure, which DFT may not use (8 atoms): 18 s on 4 vCPUs (AMD EPYC).", "r²SCAN single point, 4 runs (8 atoms): from 11 s (240 k-points, light settings) to 26 s (540 k-points) on 4 vCPUs (AMD EPYC), summing to 71 s.", "r²SCAN relaxation, 2 runs (8 atoms): 10 s (540 k-points, 4 steps) and 13 s (240 k-points, 6 steps) on 16 vCPUs (AMD EPYC).", "r²SCAN single point with band energies (8 atoms, 300 k-points, bands at 244 k-points): 14 s on 16 vCPUs (AMD EPYC).", "r²SCAN single point with density of states (8 atoms, 108 k-points, 864-point k-mesh for the density of states): 23 s on 4 vCPUs (AMD EPYC).", "r²SCAN+SOC single point with density of states (8 atoms, 108 k-points, 864-point k-mesh for the density of states): 27 s on 16 vCPUs (AMD EPYC).", "Together these used 25 vCPU-minutes."]}}